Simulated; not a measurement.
{"formula": "Pd8Sb2Te", "space_group": "C2/m", "property": "band gap", "method": {"name": "HSE06, without phonons or spin–orbit coupling, but for the values that name the coupling", "program": "dft", "known_error": "In our tests HSE06 closed several narrow gaps, of up to 0.3 eV, and an optical one of 0.75 eV. A zero can also be false where the real crystal has a lower symmetry."}, "notes": ["The calculation keeps the crystal's symmetry, so it could miss a gap that needs orbitals or charges to order, or atoms to pair."], "structure": {"cell": {"a": 14.711, "b": 4.267, "c": 6.455, "beta": 111.66}, "sites": [["Pd", "4i", 0.0951, 0, 0.4476], ["Pd", "4i", 0.1685, 0, 0.9323], ["Pd", "4i", 0.3164, 0, 0.7353], ["Pd", "4i", 0.4755, 0, 0.2447], ["Sb", "4i", 0.3134, 0, 0.3236], ["Te", "2a", 0, 0, 0]], "relaxed_in": "r²SCAN", "starting_structure": "a calculated one from the Alexandria database"}, "values": {"band_gap_eV": 0.0, "band_gap_with_spin_orbit_eV": 0.0}, "ground_state": {"method": "r²SCAN", "program": "dft", "energy_above_hull_meV_per_atom": 39, "band_gap_eV": 0.0, "band_gap_with_spin_orbit_eV": 0.0, "magnetic_order": "none"}, "notes_on_the_results": {"notes": ["When HSE06 is made self-consistent with spin–orbit coupling, there is still no gap."]}, "run_times": {"this_property": ["HSE06 single point with band energies (11 atoms, 100 k-points, bands at 12 k-points): 56 s on 16 vCPUs (Intel Xeon).", "HSE06 single point (11 atoms, 100 k-points): 33 s on 16 vCPUs (AMD EPYC).", "r²SCAN+SOC single point with band energies (11 atoms, 144 k-points, with a search for the band edges over many further k-points): 36 s on 16 vCPUs (AMD EPYC).", "HSE06+SOC single point with band energies (11 atoms, 100 k-points, bands at 5 k-points): 4.4 min on 32 vCPUs (AMD EPYC).", "Together these used 2.9 vCPU-hours."]}}